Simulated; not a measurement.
{"formula": "Pd5Ag4Au", "space_group": "P4/mmm", "property": "orbital make-up of the electronic states", "method": {"name": "r²SCAN, with Löwdin's projections of the states", "program": "our DFT code", "known_error": "In our tests on 61 crystals, our DFT code and VASP agreed within 0.05 eV on a centre and 1 point on a share nine times in ten, but another choice of orbitals often changes a share by 10 to 60% of itself, and typically moves a centre by 0.1 eV, or by 0.3 for an early metal's d and 0.7 for a metal's p."}, "notes": ["Our DFT code projects the states on free atoms' orbitals, made orthogonal by Löwdin's method, and our own script averages over energy, so counts and shares are approximate.", "A shell's centre is the mean energy of the middle 80% of its filled states, over all its element's atoms, and its marks are the means around their 10% and 90% points. Its count includes its share of the bonds, so a formally empty shell has one too.", "Energies are from the Fermi level, and states are counted down to −12 eV. A shell may have gaps between its marks, so its centre is a mean and needn't be a level. Weight in a distant band can pull a mark far out, and the centre too.", "Densities of states are of both spins, and are converged to about 5%, except beside narrow peaks and in dips. Those at the Fermi level are averaged over about 0.1 eV, so beside a steep edge they take in its tail.", "The rest of the states lies in shells that aren't named, such as most elements' outer s, or in no orbital, as between the atoms. Most metals' empty p shells aren't projected on, so their neighbours' counts and shares take in part of that weight.", "These states are calculated without spin–orbit coupling, which would split Au 5d."], "structure": {"cell": {"a": 2.824, "c": 20.099}, "sites": [["Pd", "1a", 0, 0, 0], ["Pd", "2g", 0, 0, 0.1997], ["Pd", "2g", 0, 0, 0.3994], ["Ag", "2h", 0.5, 0.5, 0.0999], ["Ag", "2h", 0.5, 0.5, 0.2996], ["Au", "1d", 0.5, 0.5, 0.5]], "relaxed_in": "r²SCAN", "starting_structure": "a calculated one from the Alexandria database"}, "values": {"filled_shells": {"Pd 4d": {"electrons_per_atom": 9.5, "centre_eV": -1.99, "lower_mark_eV": -4.5, "upper_mark_eV": -0.6}, "Ag 4d": {"electrons_per_atom": 9.8, "centre_eV": -4.31, "lower_mark_eV": -5.5, "upper_mark_eV": -2.2}, "Au 5d": {"electrons_per_atom": 9.7, "centre_eV": -4.07, "lower_mark_eV": -5.7, "upper_mark_eV": -1.4}}, "states_at_the_fermi_level_per_eV_per_atom": 0.39, "mean_states_per_eV_per_atom_in_ranges_from_the_fermi_level": {"−1.5 to 0 eV": 1.56, "−0.3 to 0 eV": 0.47, "0 to 0.3 eV": 0.37, "0 to 1.5 eV": 0.28}, "shares_at_the_fermi_level_percent": {"Pd 4d": 61, "Ag 4d": 6, "Au 5d": 3, "the rest": 30}, "states_at_the_fermi_level_per_eV_per_atom_of_its_element": {"Pd 4d": 0.47, "Ag 4d": 0.057, "Au 5d": 0.12}}, "ground_state": {"method": "r²SCAN", "program": "our DFT code", "energy_above_hull_meV_per_atom": 20, "magnetic_order": "none"}, "notes_on_the_results": {"notes": ["Within 1.5 eV of the Fermi level the density of states, per eV and atom and averaged over about 0.1 eV, is highest (2.16) at −0.70 eV. Within 1.5 eV of the Fermi level it is lowest (0.22) at the upper end of that range."]}, "run_times": {"this_property": ["Our DFT code, r²SCAN single point with density of states (10 atoms, 507 k-points, 2,116-point k-mesh for the density of states): 23 s on 16 vCPUs (AMD EPYC)."]}}